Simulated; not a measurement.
{"property": "capture of carriers at a defect's level", "host": "bixbyite In₂O₃", "formula": "In2O3", "space_group": "Ia-3", "defect": "Al on a site of In next to Mg on a site of In", "symbol": "Al_In–Mg_In", "level": "(+1/0)", "lies_on": "site 1 of In's 2 kinds (6 O at a mean 2.18 Å in the crystal) and site 2 of In's 2 kinds (6 O at a mean 2.19 Å in the crystal)", "method": "Every value is calculated by DFT, and not measured, in our plane-wave PAW DFT code. Each is under its method's name: the screened hybrid HSE06; DD-r²SCAN, which is r²SCAN with a share of 1/ε∞ = 0.232 of unscreened exact exchange; the middle-range hybrid HISS; or plain r²SCAN, whose gap is too narrow. The cell has 160 sites, on r²SCAN's lattice, with one mean-value k-point and smooth cutoffs centred on 510 eV (HSE06 and HISS) and 540 eV (DD-r²SCAN and r²SCAN). Each charge's start came from a search of many sites, shapes and spins in r²SCAN and HSE06, on an earlier build. HSE06 relaxed those starts. To find two states that a downhill path joins, one charge's structure is then given the other charge and relaxed. Each method relaxed both states at those spins, and followed each along the line through the minima, with closed shells kept unpolarised. Lower electronic states were searched for at both minima's structures, and not at the other points. The points take a looser SCF tolerance than the default, which moved a test's energy by under 0.2 meV. Where the carrier leaves its orbital on the defect, the difference of the two curves is extended as a straight line. Levels have Kumagai and Oba's correction (Phys. Rev. B 89, 195205), and count from that method's own band edges. The ions beyond the cell are added, as a second vibration that a point charge displaces, to the relaxation energies, Huang–Rhys factors, light, barriers and cross-sections. Cross-sections follow Alkauskas, Yan and Van de Walle (Phys. Rev. B 90, 075202), on each method's anharmonic curves. All take HSE06's electron–phonon coupling with the bands within 26 meV of the edge, uncorrected for the cell's charge, and a point charge's Sommerfeld factor at HSE06's harmonic mean mass. That analysis is by our own code. There is no spin–orbit coupling, dispersion term, vibrational entropy or narrowing of the gap by vibrations.", "lab_check": {"result": "This kind missed most of the marks that were set before it was compared with measurements. Only its levels passed. The figures are HSE06's, mostly for Si, Ge and GaN, and no gate oxide or silicon nitride was checked.", "levels": "Passed in HSE06 and DD-r²SCAN, and missed in the other two. 55 of 57 were found, and missed by 0.13 eV on average (10% of the gap), and by up to 0.67. DD-r²SCAN's missed by 0.13, HISS's by 0.18 and r²SCAN's by 0.28. Differences within a host missed by 0.14 eV, which is 90% of their mean size, though those over 0.2 eV had the right sign in 93% of pairs. The only three in oxides (Ga₂O₃ and ZnO) were all about 0.4 eV too shallow (34 to 71% of their depth). HSE06's gaps of GaN and AlN are 8% too narrow, and the other hybrids' 5 to 16% too wide. Oxides' gaps may be further off.", "relaxation_energies": "Missed. 20 were too large by 0.17 eV on average (53% of the measured mean), as an offset and not a factor, and the other hybrids' were larger still. In GaN about 0.07 eV of that comes from how the measured ones are defined. Changes within a host were good to 28%, and those over 0.1 eV had the right sign in 96% of pairs. Ten phonon energies were 37% too low, largely as they leave out the ions beyond the cell.", "light": "Missed. All 16 energies were too low, by 0.45 eV on average (17%; DD-r²SCAN's missed by 12% and HISS's by 11%) and by up to 1.3 in ZnO, though changes over 0.2 eV within a host all had the right sign. Ten widths in GaN were within 11% on average, but their order was unreliable.", "cross_sections": "Missed badly. 30 of 44 got a value. The 16 that release under three times their relaxation energy were off by a median factor of 10, and by up to 10⁵. The other 14 were off by a median factor of about 6,000, and by up to 10¹⁰ or more, nearly all too low, as were all 7 at attractive centres.", "barriers": "Missed. The cross-sections' own had a value for only 11, which missed by 0.02 eV on average, or as much as their size. Of the 16 classical barriers on the curves, 8 were under 0.1 eV, and the rest were 0.12 to 2.3 eV. So a high barrier or a small cross-section here doesn't show that the real capture is slow."}, "known_error": "A random sample, of 69 levels of 25 defects, was repeated in HSE06 in a cell about twice as large, at one k-point. In gaps over 2 eV the levels moved by 0.3% of the gap on average, the relaxation energies by 1.5% of their mean and the barriers by 5% of theirs. In narrower gaps those were 1.3%, 7% and 27%, the last mostly in a few cases. Cross-sections typically moved under twofold, but at worst by over 10⁵ (in Ge). By the later, fuller set of those repeats, about one in nine distances between the minima, and one in seven Huang–Rhys factors, moved by 10% or more. Searching 26 crossings in all coordinates changed their barriers by about 20% of their mean, and lowered 5 by over 0.1 eV. In a small cell, VASP's HSE06 repeated 172 sums of the two relaxation energies to 0.3% of their mean in the wider gaps, and to 0.5% in the narrower. In one more it ended in another electronic state, and was 55% higher. A barrier that rests on an extended curve is rough. Searching 61 defects again, with three times the random moves, found a lower state at 7 of their 183 stable charges (4%).", "definitions": "Q is the mass-weighted distance along the straight line from the higher charge's minimum (x = 0) to the lower's (x = 1). A charge's relaxation energy is its energy at the other's structure above its own minimum. Its phonon energy is from the cell's curvature along Q about that minimum, and its Huang–Rhys factor counts the phonons in its relaxation. A barrier on the curves is the least classical energy at which the two states meet, with the carrier at its band's edge. Tunnelling or a crossing off the line can make a real activation energy far lower, and a repulsive centre's field adds to it. Marcus's is (released − λ)²/4λ, for the mean relaxation energy λ, where the two are within twofold. A capture is inverted if it releases more than the final charge's relaxation energy. Light's energies are vertical ones, between the level and that band's edge. They're given where they lie in the gap and both charges keep the carrier on the defect, and don't show that it glows. A width is at half height, for a Gaussian. It takes one vibration along the line for all those in the cell, and so is narrower than they would give wherever soft and stiff ones both take part. A cross-section is for direct capture by many phonons alone, into one final structure, and is the coefficient over √(3kT/m), with the density-of-states mass. It leaves out capture through excited or hydrogen-like states, other vibrations, Auger capture and light, so a real one can be far larger. The carrier is taken to be in its band, though many oxides trap holes by themselves. A host's atom between the sites, with an empty site beside it, has sometimes just swung aside by about 1 Å, with its bonds whole. A small v is a vacancy.", "notes_with_values_in_HSE06_unless_they_name_another_method": ["In this host HSE06 traps a hole with no defect, about 0.12 eV from its band's edge. So a defect binds one only by as much as its level is deeper than that.", "Some of these results are doubtful; see the notes after them."], "band_gap_eV": {"HSE06": 2.6, "DD-r²SCAN": 3.52, "HISS": 3.55, "r²SCAN": 1.67}, "level_above_valence_band_eV": {"HSE06": 0.45, "DD-r²SCAN": 0.89, "HISS": 0.86, "r²SCAN": -0.06}, "distance_between_the_minima_u½Å": {"HSE06": 3.53, "DD-r²SCAN": 3.94, "HISS": 5.29, "r²SCAN": 1.79}, "longest_move_of_an_atom_Å": {"HSE06": 0.31, "DD-r²SCAN": 0.32, "HISS": 0.38, "r²SCAN": 0.14}, "part_of_each_relaxation_energy_from_ions_beyond_the_cell_eV": 0.22, "states": [{"charge": 1, "net_spin_μB": 2, "structure_in_HSE06": "One Mg lies on a 6-fold site of In, with 6 O at 2.07 to 2.26 Å. One Al lies on a 6-fold site of In, with 6 O at 1.93 to 2.02 Å. Those two atoms are 3.43 Å apart.", "relaxation_is_a_rough_one_from_an_extended_curve_in": "HSE06 and r²SCAN", "relaxation_energy_eV": {"HSE06": 0.83, "DD-r²SCAN": 0.77, "HISS": 0.99, "r²SCAN": 0.46}, "phonon_energy_meV": {"HSE06": 27, "DD-r²SCAN": 28, "r²SCAN": 17}, "Huang_Rhys_factor": {"HSE06": 26.0, "DD-r²SCAN": 23.0, "r²SCAN": 17.0}}, {"charge": 0, "net_spin_μB": 1, "structure_in_HSE06": "One Mg lies on a 6-fold site of In, with 6 O at 2.01 to 2.61 Å. One Al lies on a 6-fold site of In, with 6 O at 1.92 to 2.03 Å. Those two atoms are 3.55 Å apart.", "relaxation_energy_eV": {"HSE06": 1.37, "DD-r²SCAN": 1.57, "HISS": 1.63, "r²SCAN": 0.62}, "phonon_energy_meV": {"HSE06": 32, "DD-r²SCAN": 33, "r²SCAN": 34}, "Huang_Rhys_factor": {"HSE06": 39.0, "DD-r²SCAN": 44.0, "r²SCAN": 15.0}}], "electron_capture": {"reaction": "Al_In–Mg_In(+1) + e⁻ → Al_In–Mg_In(0)", "centre": "attractive", "energy_released_eV": {"HSE06": 2.15, "DD-r²SCAN": 2.63, "HISS": 2.68, "r²SCAN": 1.73}, "barrier_rests_on_an_extended_curve_in": "HSE06, DD-r²SCAN and r²SCAN", "Marcus's_barrier_eV": {"HSE06": 0.25, "HISS": 0.36, "r²SCAN": 0.65}, "emitted_light_eV": {"HSE06": 0.78, "DD-r²SCAN": 1.06, "HISS": 1.05, "r²SCAN": 1.1}, "its_width_at_0_K_eV": {"HSE06": 0.5, "DD-r²SCAN": 0.49, "r²SCAN": 0.41}, "absorbed_light_that_frees_the_carrier_eV": {"DD-r²SCAN": 3.4}, "doubts_on_the_cross_section": "An attractive centre often captures much faster through its hydrogen-like states.", "direct_multiphonon_cross_section_at_300_K_cm²": {"HSE06": 1.4e-16, "DD-r²SCAN": 6.8e-18, "r²SCAN": 3.2e-19}, "its_range_among_the_hybrids_in_decades": 1.3, "in_HSE06": {"coupling_eV_per_u½Å": 0.034, "coupling_taken_at": "Al_In–Mg_In(+1)", "Sommerfeld_factor_at_300_K": 7.3, "coefficient_at_300_K_cm³_per_s": 3.5e-09, "cross_section_cm²": {"150 K": 6.7e-17, "450 K": 2.4e-16}, "its_activation_energy_near_300_K_eV": 0.04}}, "hole_capture": {"reaction": "Al_In–Mg_In(0) + h⁺ → Al_In–Mg_In(+1)", "centre": "neutral", "energy_released_eV": {"HSE06": 0.45, "DD-r²SCAN": 0.89, "HISS": 0.86, "r²SCAN": -0.06}, "barrier_rests_on_an_extended_curve_in": "HSE06, DD-r²SCAN and r²SCAN", "barrier_on_the_curves_eV": {"HSE06": 0.07, "DD-r²SCAN": 0.0}, "Marcus's_barrier_eV": {"HSE06": 0.09, "HISS": 0.04, "r²SCAN": 0.17}, "emitted_light_eV": {"DD-r²SCAN": 0.12}, "absorbed_light_that_frees_the_carrier_eV": {"HSE06": 1.82, "DD-r²SCAN": 2.46, "HISS": 2.49, "r²SCAN": 0.56}, "doubts_on_the_cross_section": "A value over 8.5e-15 cm² passes what s-wave scattering allows at 300 K, so it only shows that the capture is very fast.", "direct_multiphonon_cross_section_at_300_K_cm²": {"HSE06": 1.9e-15, "DD-r²SCAN": 2.1e-14, "r²SCAN": 9.2e-18}, "its_range_among_the_hybrids_in_decades": 1.0, "in_HSE06": {"coupling_eV_per_u½Å": 0.015, "coupling_taken_at": "Al_In–Mg_In(+1)", "Sommerfeld_factor_at_300_K": 1.0, "coefficient_at_300_K_cm³_per_s": 1e-08, "cross_section_cm²": {"150 K": 1.2e-15, "450 K": 2.4e-15}, "its_activation_energy_near_300_K_eV": 0.02}}, "agreement_between_methods": {"the_level_lies": {"in the gap's lower half": "HSE06, DD-r²SCAN and HISS", "outside the gap": "r²SCAN"}, "the_lower_barrier_on_the_curves_is": {"the hole's": "HSE06, DD-r²SCAN and r²SCAN"}, "the_electron's_capture_is": {"inverted": "HSE06, DD-r²SCAN, HISS and r²SCAN"}, "the_hole's_capture_is": {"not inverted": "HSE06, HISS and r²SCAN", "inverted": "DD-r²SCAN"}, "range_of_λ_among_the_hybrids_as_percent_of_its_mean": 7}, "atoms_in_HSE06": {"orbital_that_takes_the_carrier": "By Löwdin's projections at x = 0.5 and one k-point, which can make like atoms differ, it has 55% on O7 (mostly p), 13% on O8 (mostly p) and 5% on O12 (mostly p), and 5% on the half of the atoms that is furthest from the defect.", "bonds_and_near_distances_that_change_most_Å_from_+1_to_0": ["O4–Mg1 2.155 → 2.609", "O7–O8 2.54 → 2.95", "O7–In2 2.598 → 2.203", "O3–O4 2.31 → 2.55", "O7–In4 2.301 → 2.166", "In5–O7 2.290 → 2.174", "O8–In1 2.239 → 2.147", "O3–In3 2.333 → 2.244"], "columns": "atom | place at x = 0, in Å from the defect's middle | move to x = 1, in Å | moments at x = 0 and 1, in μB | Bader charges likewise", "nearest_atoms": ["Mg1 | 1.32 -1.09 0.03 | 0.06 -0.17 -0.13 | 0.00 0.00 | 1.76 1.75", "Al1 | -1.32 1.09 -0.03 | 0.00 -0.04 -0.04 | 0.00 0.01 | 2.58 2.58", "O1 | -2.09 2.33 1.24 | -0.01 -0.01 0.00 | 0.00 0.02 | -1.42 -1.41", "O2 | -2.53 1.86 -1.32 | 0.00 -0.01 0.00 | 0.00 0.00 | -1.42 -1.43", "O3 | -0.43 -0.24 -1.12 | 0.04 -0.02 -0.01 | 0.46 0.13 | -1.18 -1.42", "O4 | -0.01 0.20 1.11 | -0.08 0.16 0.20 | 0.42 0.74 | -1.21 -0.95", "O5 | 0.04 2.33 -0.86 | -0.01 -0.01 0.01 | 0.00 0.00 | -1.39 -1.40", "O6 | -2.58 -0.24 0.81 | 0.01 -0.02 0.00 | 0.00 0.00 | -1.40 -1.40", "O7 | 2.16 -2.79 -0.82 | 0.25 0.05 -0.18 | 0.71 0.00 | -0.93 -1.39", "O8 | 0.27 -2.67 0.88 | -0.08 0.08 0.06 | 0.15 0.01 | -1.30 -1.38", "O9 | 2.80 -0.40 1.33 | -0.06 -0.03 -0.01 | 0.00 0.01 | -1.36 -1.37", "O10 | 2.45 -0.06 -1.41 | 0.00 0.06 -0.01 | 0.02 0.00 | -1.36 -1.37", "In1 | -1.21 -1.49 2.06 | -0.04 -0.04 0.04 | 0.01 0.00 | 1.96 1.96", "In2 | 3.86 -1.45 -2.25 | -0.06 -0.09 0.05 | 0.01 0.00 | 1.95 1.97", "In3 | -1.27 -1.54 -2.87 | 0.03 0.05 0.05 | 0.01 0.01 | 1.97 1.96", "In4 | 3.85 -4.11 0.01 | -0.02 0.05 -0.04 | 0.00 0.00 | 1.98 1.97", "In5 | 1.60 -4.14 -2.58 | 0.05 0.08 0.04 | 0.00 0.00 | 1.98 1.97", "O11 | -2.20 -2.65 -1.36 | -0.02 0.00 0.01 | 0.01 0.00 | -1.30 -1.30", "O12 | 2.83 -2.66 -3.63 | 0.03 0.01 -0.13 | 0.03 0.00 | -1.29 -1.31"]}, "curves_in_HSE06": {"columns": "x | Q in u½Å | the cell's energy in eV above its own minimum, of Al_In–Mg_In(+1) | of Al_In–Mg_In(0). Brackets mark a point that the curve leaves out, as one charge's electrons are changing their state there or before it, and a dash one that wasn't obtained.", "points": ["-1.18 | -4.15 | 2.659 | –", "-0.92 | -3.26 | 1.447 | –", "-0.66 | -2.31 | 0.639 | –", "-0.40 | -1.41 | 0.209 | (1.662)", "0.00 | 0.00 | 0.000 | 1.143", "0.25 | 0.88 | 0.059 | 0.667", "0.50 | 1.76 | 0.203 | 0.316", "0.75 | 2.65 | 0.371 | 0.086", "1.00 | 3.53 | (0.445) | 0.000", "1.33 | 4.68 | (0.662) | 0.181", "1.58 | 5.58 | (1.115) | 0.634", "1.83 | 6.48 | – | 1.439", "2.08 | 7.33 | – | 2.649"]}, "host_crystal": {"primitive_cell_Å": ["5.0785 5.0785 5.0785", "5.0785 -5.0785 -5.0785", "-5.0785 5.0785 -5.0785"], "supercell_matrix": [[-1, 1, 0], [-1, -1, -2], [-1, -2, -1]], "nearest_image_Å": 14.4, "means_over_directions_in_r²SCAN": {"optical_permittivity": 4.31, "static_permittivity": 10.5, "mean_longitudinal_optical_phonon_meV": 70}, "masses_of_one_band_and_valley_in_HSE06": {"electron": {"density_of_states": 0.22, "harmonic_mean": 0.22}, "hole": {"density_of_states": 5.0, "harmonic_mean": 4.4}}}, "notes_on_the_results": {"notes_with_values_in_HSE06_unless_they_name_another_method": ["This Al_In–Mg_In(+1) lies 0.15 eV above the lowest that was found at that charge, and so is metastable. The level between the two charges' lowest states is at 0.61 eV from the valence band's edge.", "The search for starts, in HSE06 or r²SCAN, met a state well under its own lowest Al_In–Mg_In(+1), at this charge or another, in which the host had rearranged further or another defect had formed. That state wasn't taken as a start.", "The search for starts, in HSE06 or r²SCAN, met a state well under its own lowest Al_In–Mg_In(0), at this charge or another, in which the host had rearranged further or another defect had formed. That state wasn't taken as a start.", "In DD-r²SCAN the carrier changes its orbital on the defect between the minima. The curves keep to one orbital, so barriers beyond that change are less sure.", "In HISS an atom ended over 0.25 Å from its start, so the values are for another structure than HSE06's.", "In HISS the two states didn't keep one localised orbital and their own minima along the line, so there are no curves.", "In r²SCAN the level lies outside the gap, so one of the two charges would give up its carrier to a band.", "With no defect, this host traps two holes in HSE06 as an O–O bond, and this level is little deeper than that, if at all. "]}, "run_times": ["HSE06 relaxation and search for lower electronic states in our DFT code, 3 runs (160 atoms): 32 to 58 s each on one H100.", "HSE06 in our DFT code: both charges' relaxations, the points of both curves, and the searches for lower electronic states (160 atoms): 305 s on one H100.", "HSE06 relaxation of the perfect supercell, and band edges in the primitive cell, in our DFT code (160 atoms): 18 s on one H200.", "HSE06 electron–phonon couplings with the band edges in our DFT code (160 atoms): 317 s on one H100.", "DD-r²SCAN in our DFT code: both charges' relaxations, the points of both curves, and the searches for lower electronic states (160 atoms): 404 s on one H100.", "DD-r²SCAN relaxation of the perfect supercell, and band edges in the primitive cell, in our DFT code (160 atoms): 17 s on one H100.", "HISS in our DFT code: both charges' relaxations, the points of both curves, and the searches for lower electronic states (160 atoms): 550 s on one H100.", "HISS relaxation of the perfect supercell, and band edges in the primitive cell, in our DFT code (160 atoms): 38 s on one H200.", "r²SCAN in our DFT code: both charges' relaxations, the points of both curves, and the searches for lower electronic states (160 atoms): 1,674 s on 32 vCPUs (Intel Xeon Platinum 8488C).", "r²SCAN relaxation of the perfect supercell, and band edges in the primitive cell, in our DFT code (160 atoms): 28 s on 32 vCPUs (AMD EPYC)."]}